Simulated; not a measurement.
{"formula": "La6RhIr", "space_group": "P-31c", "property": "optical response and colour of a metal", "method": {"name": "r²SCAN", "program": "dft", "known_error": "In our tests on 21 metals, its reflectance near 633 nm missed the measured one by 4 percentage points in the median, but by 19 to 28 in copper, TiN and AuAl₂, and in an earlier test by 38 in VN."}, "notes": ["The spectrum is that of independent particles, without local fields or spin–orbit coupling. The free electrons' damping isn't calculated, but taken as 0.1 eV. The transitions between bands are smeared by 0.1 eV, and their lifetimes, which would smooth peaks and dips, are left out.", "A reflectance is a flat surface's at normal incidence, and the colour is that of its mirror reflection in daylight. They and ε are means over polarisations. The film is free-standing and has that mean ε, and the sunlight is AM1.5G. The sphere is far smaller than the wavelength, and a value for a range is a mean over photon energy.", "r²SCAN misplaces the f levels of La, so the transitions from or to them are unreliable.", "The lowest plasmon is taken as the first energy at which ε₁ rises through zero with an ε₂ under 2, or under 5 if that zero is sharp. The strongest peak of energy loss can lie far higher. Over 8 eV ε₁ often grazes zero, so the plasmon can be many eV wide, and another zero could have counted. Its energy hasn't been tested against measurement."], "structure": {"cell": {"a": 6.968, "c": 13.486}, "sites": [["La", "12i", -0.0004, 0.3348, 0.6247], ["Rh", "2b", 0, 0, 0], ["Ir", "2c", "1/3", "2/3", 0.25]], "relaxed_in": "r²SCAN", "starting_structure": "a calculated one from the Alexandria database"}, "values": {"unscreened_plasma_energy_of_free_electrons_eV": 2.14, "least_unscreened_plasma_energy_over_polarisations_eV": 1.77, "polarisation_of_plasmon_and_onset": "along c", "lowest_plasmon_eV": 10.09, "interband_onset_eV": null, "reflectance_percent": {"450 nm": 49, "550 nm": 54, "633 nm": 58, "650 nm": 59}, "permittivity_at_633_nm": {"ε1": -5.7, "ε2": 16}, "interband_ε2": {"0.5 eV": 64, "0.75 eV": 48, "1 eV": 39, "1.25 eV": 31, "1.5 eV": 25, "2 eV": 15, "3 eV": 8.9, "5 eV": 5.8}, "plasmonic_quality_−ε1/ε2_at_633_nm": 0.36, "colour_CIELAB": {"L*": 78, "a*": 1, "b*": 6, "C*": 6}, "sunlight_absorbed_by_an_opaque_piece_percent": 41, "daylight_through_a_10_nm_film_percent": 31, "width_of_hyperbolic_range_eV": 0.0, "absorption_of_a_small_sphere_in_water_um2_per_um3": {"400 to 700 nm": 22, "700 to 1350 nm": 5.2}, "mean_interband_ε2_from_800_to_2500_nm": 40}, "ground_state": {"method": "r²SCAN", "program": "dft", "energy_above_hull_meV_per_atom": 61, "magnetic_order": "none"}, "notes_on_the_results": {"notes": ["The free electrons' plasma energy is 2.14 eV (1.8 across c and 2.7 along c). The plasmon is given for light polarised along c, where the crystal conducts best. That polarisation's ε₁ first rises through zero at 0.68 eV, but with an ε₂ of 35 that is too damped to count as a plasmon. The lowest zero that is sharp, or has little loss, is the plasmon at 10.09 eV.", "Up to 8 eV, the mean ε₂ of the transitions between bands has a local peak of 11 at 3.8 eV. For light polarised along c, the ε₂ of the transitions between bands is already over 1 at 0.3 eV, the lowest energy that is looked at, so no onset is given. A clear window, in which it stays under 1 just above the plasmon, is looked for only where the plasmon lies under 5 eV.", "The absorption of a small sphere of it in water has no strong, clear peak between 0.5 and 5 eV, but rises to 93 μm² per μm³ by 5 eV. The sphere's plasmon needs ε₁ near −3.5 and a small ε₂.", "From 0.69 eV to 1.07 eV, ε₁ is negative for one polarisation and positive for another, and that is the widest of several such stretches. But to count as hyperbolic it has to be larger in size than ε₂ in both, and no such range is 0.05 eV wide. Within that stretch it comes nearest at 0.84 eV, where ε is −8.4 + 46i across c and 8.3 + 38i along c."]}, "run_times": {"this_property": ["r²SCAN single point with independent-particle optics (16 atoms, 150 k-points, 75-point k-mesh for the optics, 416 bands, k·p interpolation between the k-points): 3.4 min on 16 vCPUs (Intel Xeon)."]}}